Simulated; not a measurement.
{"formula": "YFeRuSi2", "space_group": "I-4m2", "property": "magnetocrystalline anisotropy and orbital moments", "method": {"name": "r²SCAN with spin–orbit coupling, in the projected form, by second variation, summed by tetrahedra", "program": "dft", "known_error": "On 20 ferromagnetic metals in our tests, given their measured structures and orders, it had the measured easy direction for 16 and the anisotropy constant within a factor of two for 10, but another order can reverse its sign. r²SCAN has no unique form for spins that can tilt. On 60 random magnets with small cells, in the DFT code but with smearing, older PAW data and coarser k-meshes, the spin–orbit part in its multicollinear form, which we trust less, differed from the projected form's by a median of 21%, and had the other sign for 6. In the projected form, second variation came within 10% of self-consistent runs for 56 of the 58 of those that had both."}, "notes": ["These values belong to the calculated collinear order, which may well not be the real one, and another order would have others.", "In the calculated order, spins are opposed in half of the Fe–Fe pairs at 3.96 Å and in all at 5.60 Å. The real crystal's pattern can be another.", "The anisotropy is for 0 K, and includes the dipolar energy. We haven't tested the orbital moments against measurements.", "The remaining notes are on the crystal's structure and ground state.", "r²SCAN puts the magnetic metals Cr, Fe and Co too low in energy beside many of their compounds, so one that has been made can seem unstable, most of all where that element is among its competing phases.", "r²SCAN can give a metal moments that are too large, or that the real one lacks, and can choose the wrong order."], "caution": "The crystal's structure or ground state is in some doubt; see the notes after the results.", "values": {"anisotropy_constant_MJ_per_m3": 0.36, "anisotropy_energy_meV_per_magnetic_atom": 0.18, "easy_axis": "a", "hard_axis": "c", "direction_is_clear_of_the_k_point_error": true, "orbital_moments_μB": {"spins along a": {"Fe": 0.077, "Ru": 0.003}, "spins along b": {"Fe": 0.071, "Ru": 0.004}}}, "structure": {"cell": {"a": 3.959, "c": 10.183}, "sites": [["Y", "2a", 0, 0, 0], ["Fe", "2c", 0, 0.5, 0.25], ["Ru", "2d", 0, 0.5, 0.75], ["Si", "4e", 0, 0, 0.3792]], "relaxed_in": "r²SCAN", "starting_structure": "a calculated one from the Alexandria database"}, "ground_state": {"method": "r²SCAN", "program": "dft", "energy_above_hull_meV_per_atom": 27, "magnetic_order": "antiferromagnetic"}, "notes_on_the_results": {"notes": ["Spin–orbit coupling is added to the collinear state by second variation. In r²SCAN the spin moments within atomic spheres are Fe ±2.41; Si ±0.03 and 0.00 μB.", "The easiest direction is a. Spins along b cost 0.177 meV per magnetic atom more, and along c, the hardest, 0.323. The barrier between the first two is K = 0.356 MJ/m³, to within about 0.024 from the k-points and how they are summed. The order has less symmetry than the crystal, and this is for the domain whose spins are reversed by the shortest step along a and kept by that along b.", "In meV per magnetic atom, the energy along b less that along a is made of +0.178 from spin–orbit coupling in second variation with smearing, +0.024 from removing the smearing and −0.025 from the dipolar fields between the atoms (without a sample's shape). Half the change in each element's spin–orbit energy is Y +0.023, Fe +0.138, Ru +0.010, Si +0.002. That splits what two elements cause together equally between them, and would add up to the first part if second order were exact.", "Orbital moments are means over a site's atoms, projected on orthogonalised (Löwdin) atomic orbitals, in second variation, and positive where parallel to the atom's spin.", "The dipolar part is summed over the spin density of the run without spin–orbit coupling. It leaves out each atom's field on itself, taking an atom to be all the points that lie nearest to it. With touching spheres as the atoms, it would be −0.026 meV per magnetic atom, in place of −0.025.", "In its projected form, r²SCAN sees the spin density only along the direction that is being tested, so a tilt of the spins away from that direction has no exchange field.", "The finest k-mesh has 2,304 points. The directions' energies are summed on it by tetrahedra, which have no smearing but converge more slowly with the k-mesh. The density, the spin and orbital moments and the elements' shares have a Gaussian smearing of 0.1 eV. The PAW data and the cutoff, of 561 eV, are the defaults of the DFT code.", "The remaining notes are on the crystal's structure and ground state.", "In its magnetic order, a distortion strains the crystal by up to 0.5% and shifts atoms by up to 0.02 Å, which is averaged out in the structure that is given."]}, "run_times": {"this_property": ["r²SCAN single point (10 atoms, 288 k-points, spin-polarised): 94 s on 4 vCPUs (Intel Xeon).", "NumPy and SciPy, dipolar sum over the spin density: 10 s on 4 vCPUs (Intel Xeon).", "r²SCAN single point with force-theorem magnetic anisotropy, continued from the converged state (10 atoms, 288 k-points, 2,304-point k-mesh for the non-self-consistent bands, spin-polarised): 23 min on 4 vCPUs (Intel Xeon).", "Together these used 97 vCPU-minutes."]}}